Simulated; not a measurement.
{"formula": "C4H8N2O5", "space_group": "Pnma", "property": "orbital make-up of the electronic states", "method": {"name": "r²SCAN+rVV10, with Löwdin's projections of the states", "program": "our DFT code", "known_error": "In our tests on 61 crystals, our DFT code and VASP agreed within 0.05 eV on a centre and 1 point on a share nine times in ten, but another choice of orbitals often changes a share by 10 to 60% of itself, and typically moves a centre by 0.1 eV, or by 0.3 for an early metal's d and 0.7 for a metal's p."}, "notes": ["Our DFT code projects the states on free atoms' orbitals, made orthogonal by Löwdin's method, and our own script averages over energy, so counts and shares are approximate.", "A shell's centre is the mean energy of the middle 80% of its filled states, over all its element's atoms, and its marks are the means around their 10% and 90% points. Its count includes its share of the bonds, so a formally empty shell has one too.", "Energies are from the valence-band top, and states are counted down to −12 eV. A shell may have gaps between its marks, so its centre is a mean and needn't be a level. Weight in a distant band can pull a mark far out, and the centre too.", "The shares of the highest filled and the lowest empty state are means over any states that are degenerate with them. Those within 0.3 eV can differ, since a flatter band nearby can outweigh that state.", "The rest of the states lies in shells that aren't named, such as most elements' outer s, or in no orbital, as between the atoms.", "The remaining notes are on the crystal's structure and ground state.", "In a crystal of molecules, the gap in r²SCAN+rVV10 was typically 35 to 45% narrower than by G₀W₀ in our tests."], "caution": "Some of these results are doubtful; see the notes after them.", "structure": {"cell": {"a": 12.602, "b": 5.778, "c": 8.763}, "sites": [["C", "4c", 0.015, 0.25, 0.1293], ["C", "4c", 0.0765, 0.25, 0.3917], ["C", "4c", 0.1894, 0.25, 0.3385], ["C", "4c", 0.2057, 0.25, 0.1692], ["H", "4c", 0.1304, 0.25, 0.9616], ["H", "4c", 0.1409, 0.25, 0.6846], ["H", "4c", 0.2514, 0.25, 0.771], ["H", "4c", 0.4233, 0.25, 0.6601], ["H", "4c", 0.441, 0.25, 0.8392], ["H", "4c", 0.42, 0.25, 0.1806], ["H", "8d", 0.2298, 0.0989, 0.3863], ["O", "4c", 0.0539, 0.25, 0.5282], ["O", "4c", 0.1743, 0.25, 0.785], ["O", "4c", 0.2934, 0.25, 0.1087], ["O", "4c", 0.3877, 0.25, 0.759], ["O", "4c", 0.4398, 0.25, 0.459], ["N", "4c", 0.1176, 0.25, 0.0794], ["N", "4c", 0.4987, 0.25, 0.2154]], "relaxed_in": "r²SCAN+rVV10", "starting_structure": "a measured one from the Crystallography Open Database"}, "values": {"filled_shells": {"C 2p": {"electrons_per_atom": 2.2, "centre_eV": -5.59, "lower_mark_eV": -9.5, "upper_mark_eV": -2.7}, "H 1s": {"electrons_per_atom": 0.5, "centre_eV": -6.13, "lower_mark_eV": -8.9, "upper_mark_eV": -3.0}, "O 2p": {"electrons_per_atom": 4.8, "centre_eV": -2.85, "lower_mark_eV": -6.9, "upper_mark_eV": -0.4}, "N 2p": {"electrons_per_atom": 3.9, "centre_eV": -5.57, "lower_mark_eV": -10.8, "upper_mark_eV": -0.7}}, "shares_within_0.3_eV_of_the_valence_band_top_percent": {"O 2p": 82, "C 2p": 8, "N 2p": 7, "the rest": 2}, "shares_within_0.3_eV_of_the_conduction_band_bottom_percent": {"C 2p": 55, "O 2p": 31, "H 1s": 10, "the rest": 3}, "shares_of_the_highest_filled_state_percent": {"O 2p": 82, "C 2p": 8, "N 2p": 7, "the rest": 2}, "shares_of_the_lowest_empty_state_percent": {"C 2p": 56, "O 2p": 30, "H 1s": 10, "the rest": 3}}, "ground_state": {"method": "r²SCAN+rVV10", "program": "our DFT code", "energy_above_hull_meV_per_atom": 88, "magnetic_order": "none"}, "notes_on_the_results": {"notes": ["What a shell has below the lowest energy that is counted, as in the 2s bands of N, O and F, is left out, so its count can be short. That limit may run through a band here, so the marks and centres of N 2p may depend on it.", "The remaining notes are on the crystal's structure and ground state.", "Its volume ends 9% smaller and its cell's b ends 7% shorter than in the measured structure from which it began. The calculation leaves out thermal and zero-point expansion."]}, "run_times": {"this_property": ["Our DFT code, r²SCAN+rVV10 single point with density of states (76 atoms, 45 k-points, 350-point k-mesh for the density of states): 58 s on 16 vCPUs (AMD EPYC)."]}}